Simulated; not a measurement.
{"series": "Ions by the loss of SH from AlMeₙ(SH), in the gas", "what_changes": "the number of Me ligands, n", "about": "These values are gathered from the members' own records, and the series may have further members that aren't given here. A pair of members is compared in the methods that have both. The methods disagree on it if two put it in opposite orders, each by more than any stated margin, and it's otherwise too close to tell if one is within that margin. Signs are counted likewise. A percentage is null where the mean size is within the margin. Agreement between methods doesn't show that they're right.", "quantities": [{"quantity": "the threshold at 0 K of dissociative attachment, with the electron on what is lost, in eV", "methods_and_checks": ["A threshold is the least energy that an electron has to bring for the parts at rest, with no barrier or resonance calculated, and a negative one means that the step gives out energy. Single points in PySCF, in a triple-zeta basis with diffuse functions (quadruple zeta for CCSD(T)), on ωB97X-D3(BJ) structures, with a shared spin–orbit shift and, unless the value is vertical, zero-point energy. A member may never have been made. Each ion has the lowest form that any start reached. Other isomers weren't searched for, and may lie lower. Thresholds of attachment aren't checked against measurements."], "members": [{"member": "e⁻ + Al(SH) → Al + SH⁻", "ωB97M-V": 1.71, "PBE0-D3(BJ)": 1.64, "r²SCAN-D4": 1.6, "B2GP-PLYP-D3(BJ)": 1.68, "CCSD(T)": 1.64}, {"member": "e⁻ + AlMe(SH) → AlMe + SH⁻", "ωB97M-V": 0.17, "PBE0-D3(BJ)": 0.52, "r²SCAN-D4": 0.64, "B2GP-PLYP-D3(BJ)": 0.4, "CCSD(T)": 0.26}, {"member": "e⁻ + AlMe2(SH) → AlMe2 + SH⁻", "ωB97M-V": 2.02, "PBE0-D3(BJ)": 1.9, "r²SCAN-D4": 1.87, "B2GP-PLYP-D3(BJ)": 1.98, "CCSD(T)": 1.97}], "agreement": {"margin": 0.05, "all methods": {"on_each_member's_sign": {"agree": 3, "disagree": 0}, "on_each_pair's_order": {"agree": 3, "disagree": 0}}, "PBE0-D3(BJ) against ωB97M-V": {"on_each_member's_sign": {"agree": 3, "disagree": 0}, "on_each_pair's_order": {"agree": 3, "disagree": 0}, "mean_difference": 0.0533, "mean_absolute_difference_as_percent_of_the_mean_size": 13.8, "mean_absolute_difference_in_changes_between_members_as_percent_of_their_mean_size": 25.4}, "r²SCAN-D4 against ωB97M-V": {"on_each_member's_sign": {"agree": 3, "disagree": 0}, "on_each_pair's_order": {"agree": 3, "disagree": 0}, "mean_difference": 0.07, "mean_absolute_difference_as_percent_of_the_mean_size": 18.7, "mean_absolute_difference_in_changes_between_members_as_percent_of_their_mean_size": 33.5}, "B2GP-PLYP-D3(BJ) against ωB97M-V": {"on_each_member's_sign": {"agree": 3, "disagree": 0}, "on_each_pair's_order": {"agree": 3, "disagree": 0}, "mean_difference": 0.0533, "mean_absolute_difference_as_percent_of_the_mean_size": 7.7, "mean_absolute_difference_in_changes_between_members_as_percent_of_their_mean_size": 14.6}, "CCSD(T) against ωB97M-V": {"on_each_member's_sign": {"agree": 3, "disagree": 0}, "on_each_pair's_order": {"agree": 3, "disagree": 0}, "mean_difference": -0.01, "mean_absolute_difference_as_percent_of_the_mean_size": 5.4, "mean_absolute_difference_in_changes_between_members_as_percent_of_their_mean_size": 8.6}}}, {"quantity": "the threshold at 0 K of dissociative ionisation, in eV", "methods_and_checks": ["A threshold is the least energy that an electron has to bring for the parts at rest, with no barrier or resonance calculated, and a negative one means that the step gives out energy. Single points in PySCF, in a triple-zeta basis with diffuse functions (quadruple zeta for CCSD(T)), on ωB97X-D3(BJ) structures, with a shared spin–orbit shift and, unless the value is vertical, zero-point energy. A member may never have been made. Each ion has the lowest form that any start reached. Other isomers weren't searched for, and may lie lower. The check that follows covers only the members that are marked as within it. On 16 measured thresholds of dissociative ionisation (of halomethanes, three hydrides and three carbonyls), ωB97M-V is off by a mean of 0.25 eV (2.1%), which passes the limit of 3% that was set beforehand, as do its trends."], "members": [{"member": "e⁻ + Al(SH) → Al⁺ + SH + 2 e⁻", "ωB97M-V": 9.63, "PBE0-D3(BJ)": 9.91, "r²SCAN-D4": 9.97, "B2GP-PLYP-D3(BJ)": 9.74, "CCSD(T)": 9.86}, {"member": "e⁻ + AlMe(SH) → AlMe⁺ + SH + 2 e⁻", "ωB97M-V": 10.17, "PBE0-D3(BJ)": 10.35, "r²SCAN-D4": 10.41, "B2GP-PLYP-D3(BJ)": 10.25, "CCSD(T)": 10.36}, {"member": "e⁻ + AlMe2(SH) → AlMe2⁺ + SH + 2 e⁻", "ωB97M-V": 10.28, "PBE0-D3(BJ)": 10.29, "r²SCAN-D4": 10.34, "B2GP-PLYP-D3(BJ)": 10.26, "CCSD(T)": 10.39}], "agreement": {"margin": 0.05, "all methods": {"on_each_member's_sign": {"agree": 3, "disagree": 0}, "on_each_pair's_order": {"agree": 2, "disagree": 1}}, "PBE0-D3(BJ) against ωB97M-V": {"on_each_member's_sign": {"agree": 3, "disagree": 0}, "on_each_pair's_order": {"agree": 2, "disagree": 1}, "mean_difference": 0.157, "mean_absolute_difference_as_percent_of_the_mean_size": 1.6, "mean_absolute_difference_in_changes_between_members_as_percent_of_their_mean_size": 41.5}, "r²SCAN-D4 against ωB97M-V": {"on_each_member's_sign": {"agree": 3, "disagree": 0}, "on_each_pair's_order": {"agree": 2, "disagree": 1}, "mean_difference": 0.213, "mean_absolute_difference_as_percent_of_the_mean_size": 2.1, "mean_absolute_difference_in_changes_between_members_as_percent_of_their_mean_size": 43.1}, "B2GP-PLYP-D3(BJ) against ωB97M-V": {"on_each_member's_sign": {"agree": 3, "disagree": 0}, "on_each_pair's_order": {"agree": 2, "disagree": 0, "too_close_to_tell": 1}, "mean_difference": 0.0567, "mean_absolute_difference_as_percent_of_the_mean_size": 0.7, "mean_absolute_difference_in_changes_between_members_as_percent_of_their_mean_size": 20.0}, "CCSD(T) against ωB97M-V": {"on_each_member's_sign": {"agree": 3, "disagree": 0}, "on_each_pair's_order": {"agree": 2, "disagree": 0, "too_close_to_tell": 1}, "mean_difference": 0.177, "mean_absolute_difference_as_percent_of_the_mean_size": 1.8, "mean_absolute_difference_in_changes_between_members_as_percent_of_their_mean_size": 18.5}}}, {"quantity": "the threshold at 0 K of dissociative attachment, with the electron on what remains, in eV", "methods_and_checks": ["A threshold is the least energy that an electron has to bring for the parts at rest, with no barrier or resonance calculated, and a negative one means that the step gives out energy. Single points in PySCF, in a triple-zeta basis with diffuse functions (quadruple zeta for CCSD(T)), on ωB97X-D3(BJ) structures, with a shared spin–orbit shift and, unless the value is vertical, zero-point energy. A member may never have been made. Each ion has the lowest form that any start reached. Other isomers weren't searched for, and may lie lower. Thresholds of attachment aren't checked against measurements."], "members": [{"member": "e⁻ + Al(SH) → Al⁻ + SH", "ωB97M-V": 3.66, "PBE0-D3(BJ)": 3.32, "r²SCAN-D4": 3.22, "B2GP-PLYP-D3(BJ)": 3.56, "CCSD(T)": 3.46}, {"member": "e⁻ + AlMe2(SH) → AlMe2⁻ + SH", "ωB97M-V": 3.35, "PBE0-D3(BJ)": 3.32, "r²SCAN-D4": 3.36, "B2GP-PLYP-D3(BJ)": 3.35, "CCSD(T)": 3.24}], "agreement": {"margin": 0.05, "all methods": {"on_each_member's_sign": {"agree": 2, "disagree": 0}, "on_each_pair's_order": {"agree": 0, "disagree": 1}}, "PBE0-D3(BJ) against ωB97M-V": {"on_each_member's_sign": {"agree": 2, "disagree": 0}, "on_each_pair's_order": {"agree": 0, "disagree": 0, "too_close_to_tell": 1}, "mean_difference": -0.185, "mean_absolute_difference_as_percent_of_the_mean_size": 5.3, "mean_absolute_difference_in_changes_between_members_as_percent_of_their_mean_size": 100.0}, "r²SCAN-D4 against ωB97M-V": {"on_each_member's_sign": {"agree": 2, "disagree": 0}, "on_each_pair's_order": {"agree": 0, "disagree": 1}, "mean_difference": -0.215, "mean_absolute_difference_as_percent_of_the_mean_size": 6.4, "mean_absolute_difference_in_changes_between_members_as_percent_of_their_mean_size": 145.2}, "B2GP-PLYP-D3(BJ) against ωB97M-V": {"on_each_member's_sign": {"agree": 2, "disagree": 0}, "on_each_pair's_order": {"agree": 1, "disagree": 0}, "mean_difference": -0.05, "mean_absolute_difference_as_percent_of_the_mean_size": 1.4, "mean_absolute_difference_in_changes_between_members_as_percent_of_their_mean_size": 32.3}, "CCSD(T) against ωB97M-V": {"on_each_member's_sign": {"agree": 2, "disagree": 0}, "on_each_pair's_order": {"agree": 1, "disagree": 0}, "mean_difference": -0.155, "mean_absolute_difference_as_percent_of_the_mean_size": 4.4, "mean_absolute_difference_in_changes_between_members_as_percent_of_their_mean_size": 29.0}}}]}